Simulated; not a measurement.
{"formula": "Sr4P", "space_group": "Fdd2", "property": "plasma frequency and Fermi velocity", "method": {"name": "r²SCAN+rVV10", "program": "The DFT code and BoltzTraP2 26.3.1", "known_error": "In our tests on 28 metals, its plasma frequencies missed the measured ones by 13% in the median and were mostly too high, most of all in the magnets Fe and FeSn, at 1.7 and 2.6 times the measured."}, "notes": ["BoltzTraP2 interpolated the bands from 200 irreducible k-points. The sums over the Fermi surface are at 300 K, without spin–orbit coupling. The plasma frequency is Drude's, unscreened. All electrons are taken to have one mean free path λ, which isn't calculated. Correlations that make electrons heavier are left out.", "These are the figures of the magnetic order that is given, and can change much with that order."], "caution": "Some of these results are doubtful; see the notes after them.", "values": {"plasma_frequency_eV": 0.46, "rms_fermi_velocity_1e5_m_per_s": 2.04, "resistivity_times_mean_free_path_1e-16_ohm_m2": 574, "lowest_plasma_frequency_eV": 0.44, "highest_plasma_frequency_eV": 0.48, "resistivity_times_mean_free_path_along_best_axis_1e-16_ohm_m2": 475, "resistivity_times_mean_free_path_along_worst_axis_1e-16_ohm_m2": 654, "spin_polarisation_of_current_percent": -57}, "structure": {"cell": {"a": 14.376, "b": 14.591, "c": 8.613}, "sites": [["Sr", "16b", 0.1231, 0.0876, 0], ["Sr", "16b", 0.1198, 0.0862, 0.4943], ["P", "8a", 0, 0, 0.236]], "relaxed_in": "r²SCAN+rVV10", "starting_structure": "a calculated one from the Alexandria database"}, "ground_state": {"method": "r²SCAN+rVV10", "program": "dft", "energy_above_hull_meV_per_atom": 65, "magnetic_order": "ferromagnetic", "kind_of_order_is_decided_in_this_method": false}, "notes_on_the_results": {"notes": ["The plasma frequency is 0.48 eV along a, 0.45 along c and 0.44 along b, with a root mean square of 0.46.", "The resistivity times λ is 475 × 10⁻¹⁶ Ω m² along a, 627 along c and 654 along b, with a harmonic mean of 574.", "The mean plasma frequency is 0.21 eV for the majority spin and 0.40 eV for the minority spin, which add in squares. In these sums the two spins have 0.05 and 0.04 states per eV and atom, with root-mean-square velocities of 1.23 and 2.82 × 10⁵ m/s. With one relaxation time, the current's spin polarisation is 57%, in favour of the minority spin.", "In this method it has few carriers, whose number rests on a slight overlap of the bands, so these figures are only rough.", "The remaining notes are on the crystal's structure and ground state.", "DFT often gives a metal weak moments that the real one lacks, so this one's may not be real.", "The ground state's bands, in r²SCAN+rVV10, touch or overlap only slightly, and that functional can close a real gap."]}, "run_times": {"this_property": ["r²SCAN+rVV10 single point with band energies, 5 runs (10 atoms, 6×6×6 k-mesh, spin-polarised): from 61 s (bands at 42 k-points) to 2.4 min (bands at 320 k-points) on 16 vCPUs (AMD EPYC), summing to 7.3 min.", "BoltzTraP2, band interpolation and Boltzmann transport, 3 runs (10 atoms, 11 bands): from 3 s (42 irreducible k-points) to 3 s (200 irreducible k-points) on 4 vCPUs (Intel Xeon), summing to 9 s.", "Together these used 2.0 vCPU-hours."]}}